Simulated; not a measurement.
{"formula": "Ba5(BO3)3F", "space_group": "Pnma", "property": "band gap under pressure", "method": {"name": "r²SCAN, from cells of slightly less and more volume with the shape and atoms relaxed, at 0 K", "program": "dft", "known_error": "In our tests of r²SCAN on nine mostly stiff crystals without moments, the gap's dE/d ln V was on average 1.0 eV from the measured one and its dE/dP 7 meV per GPa, though a soft crystal's error per GPa can be many times that."}, "notes": ["The remaining notes are on the crystal's structure and ground state.", "The gap in r²SCAN is typically 20 to 30% too narrow, by our tests."], "values": {"gap_slope_with_pressure_meV_per_GPa": 103, "gap_slope_with_log_volume_eV": -5.71, "least_direct_gap_slope_with_log_volume_eV": -5.71, "hydrostatic_bulk_modulus_GPa": 55.3}, "structure": {"cell": {"a": 7.634, "b": 14.835, "c": 10.304}, "sites": [["Ba", "4c", 0.2125, 0.25, 0.021], ["Ba", "8d", 0.0258, 0.6103, 0.2525], ["Ba", "8d", 0.2463, 0.1194, 0.3739], ["B", "4c", 0.2212, 0.25, 0.6145], ["B", "8d", 0.1986, 0.0403, 0.0602], ["O", "4c", 0.067, 0.25, 0.5452], ["O", "4c", 0.2194, 0.25, 0.7493], ["O", "4c", 0.3801, 0.25, 0.5507], ["O", "8d", 0.0919, 0.0892, 0.1429], ["O", "8d", 0.2211, 0.0374, 0.6048], ["O", "8d", 0.2252, 0.0681, 0.9332], ["F", "4c", 0.3958, 0.25, 0.2356]], "relaxed_in": "r²SCAN", "starting_structure": "a measured one from the Crystallography Open Database"}, "ground_state": {"method": "r²SCAN", "program": "dft", "energy_above_hull_meV_per_atom": 0, "band_gap_eV": 4.63, "magnetic_order": "none"}, "notes_on_the_results": {"notes": ["With 2% less and more volume (steps of 0.02 in ln V), and the shape and atoms relaxed, the pressure changes by +1.16 and −1.06 GPa, which is a bulk modulus of 55.3 GPa. Each 1% of volume changes a by 0.44%, b by 0.40% and c by 0.16%.", "The r²SCAN gap changes by +114 meV when squeezed and by −115 meV when stretched, so dE/d ln V is −5.71 eV and dE/dP is 103.3 meV per GPa.", "The gap stays direct, so the least direct gap has nearly the same slope."]}, "run_times": {"this_property": ["r²SCAN relaxation in a fixed cell, 6 runs (72 atoms, 36 k-points): from 42 s (4 steps) to 2.4 min (6 steps) on 16 vCPUs, summing to 7.2 min.", "r²SCAN single point with band energies, 3 runs (72 atoms, 12 k-points, bands at 18 k-points): 19 to 27 s each on 16 vCPUs (AMD EPYC), summing to 73 s.", "Together these used 2.3 vCPU-hours."]}}